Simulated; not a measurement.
{"formula": "Mn2AsPO7", "space_group": "Cm", "property": "magnetic ground state among collinear orders", "method": {"name": "r²SCAN+U (U = 1.7 eV on Mn)", "program": "dft", "known_error": "On oxides and halides with a U in our tests, it told rightly whether a magnet has a net moment or is an antiferromagnet in 158 of 184, missed measured ordered moments by 0.3 μB on average, and gave an order to 10 of 11 that really have none. Its competing phases and elements may have used any of our builds. Put on one zero, their energies agreed within 0.13 meV per atom in nine of ten, but about one magnetic run in fifty ended in another state."}, "notes": ["The moments are spins alone, and a site's is that within a sphere whose radius is about 0.4 of its atom's shortest bond.", "A label such as O4 counts that element's sites, in the structure's order.", "In our tests on oxides of divalent Mn or Ni, the gap in r²SCAN with a U was mostly too narrow, by up to 1.8 eV."], "caution": "Some of these results are doubtful; see the notes after them.", "structure": {"cell": {"a": 6.672, "b": 8.681, "c": 4.696, "beta": 102.37}, "sites": [["Mn", "4b", 0, 0.1928, 0], ["As", "2a", 0.2756, 0, 0.5939], ["P", "2a", 0.7252, 0, 0.4122], ["O", "2a", 0.131, 0, 0.2576], ["O", "2a", 0.5264, 0, 0.5435], ["O", "2a", 0.8972, 0, 0.6876], ["O", "4b", 0.2263, 0.3546, 0.2288], ["O", "4b", 0.265, 0.162, 0.7825]], "relaxed_in": "r²SCAN+U (U = 1.7 eV on Mn)", "starting_structure": "a calculated one from the Open Quantum Materials Database"}, "values": {"magnetic_order": "antiferromagnetic", "kind_of_order_is_decided_in_this_method": true, "net_moment_μB_per_formula_unit": 0.0, "site_moments_μB": {"Mn": [4.21, -4.21], "O4": [0.03, -0.03]}, "list_of_orders": [{"order": "the ground state's order (spins opposed in all of the Mn–Mn pairs at 3.35 Å, none at 3.48 Å and none at 4.70 Å)", "energy_meV_per_magnetic_atom": -3.9}, {"order": "spins opposed in none of the Mn–Mn pairs at 3.35 Å, none at 3.48 Å and all at 4.70 Å", "energy_meV_per_magnetic_atom": -2.7}, {"order": "spins opposed in all of the Mn–Mn pairs at 3.35 Å, all at 3.48 Å and all at 4.70 Å", "energy_meV_per_magnetic_atom": -2.6}, {"order": "spins opposed in all of the Mn–Mn pairs at 3.35 Å, none at 3.48 Å and all at 4.70 Å", "energy_meV_per_magnetic_atom": -1.6}, {"order": "parallel spins", "energy_meV_per_magnetic_atom": 0}]}, "ground_state": {"method": "r²SCAN+U", "program": "dft", "energy_above_hull_meV_per_atom": 5}, "notes_on_the_results": {"notes": ["By their coarse meshes of k-points, the list's energies can be several meV off.", "Spins are opposed in all of the Mn–Mn pairs at 3.35 Å and in none at 3.48 Å. The spins form alternating (011) layers, 2.0 Å apart.", "This is the lowest state found from nine collinear starts. The list's distances and energies, per Mn, are from rougher runs with fewer k-points, on the structure relaxed from parallel spins. With the full k-points, and relaxed only where that promised a gain, this state lies 3.9 meV per Mn below parallel spins. Relaxing this order promised next to no gain, so its structure is the one to which the parallel start relaxed. The list leaves out further states, from −1.5 up."]}}